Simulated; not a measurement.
{"formula": "CaAgSn2", "space_group": "Cmcm", "property": "plasma frequency and Fermi velocity", "method": {"name": "r²SCAN", "program": "The DFT code and BoltzTraP2 26.3.1", "known_error": "In our tests on 28 metals, its plasma frequencies missed the measured ones by 13% in the median and were mostly too high, most of all in the magnets Fe and FeSn, at 1.7 and 2.6 times the measured."}, "notes": ["BoltzTraP2 interpolated the bands from 3184 irreducible k-points. The sums over the Fermi surface are at 300 K, without spin–orbit coupling. The plasma frequency is Drude's, unscreened. All electrons are taken to have one mean free path λ, which isn't calculated. Correlations that make electrons heavier are left out.", "The remaining notes are on the crystal's structure and ground state.", "r²SCAN puts grey tin, the reference for Sn, about 0.1 eV per atom too far below white tin, the metal (against the real difference in Mehl et al., arXiv:2010.07168). So a metal's formation energy can be about 0.1 eV too high for each Sn atom, as our fit to measured intermetallics also finds, with a wide scatter. That changes its energy above the hull only where elemental Sn is a competing phase."], "structure": {"cell": {"a": 4.595, "b": 20.763, "c": 4.442}, "sites": [["Ca", "4c", 0, 0.1022, 0.25], ["Ag", "4c", 0, 0.3326, 0.25], ["Sn", "4c", 0, 0.4599, 0.25], ["Sn", "4c", 0, 0.7523, 0.25]], "relaxed_in": "r²SCAN", "starting_structure": "a calculated one from the Open Quantum Materials Database"}, "values": {"plasma_frequency_eV": 4.79, "rms_fermi_velocity_1e5_m_per_s": 9.13, "resistivity_times_mean_free_path_1e-16_ohm_m2": 20.4, "lowest_plasma_frequency_eV": 2.36, "highest_plasma_frequency_eV": 5.92, "resistivity_times_mean_free_path_along_best_axis_1e-16_ohm_m2": 13.6, "resistivity_times_mean_free_path_along_worst_axis_1e-16_ohm_m2": 65.7}, "ground_state": {"method": "r²SCAN", "program": "dft", "energy_above_hull_meV_per_atom": 65, "magnetic_order": "none"}, "notes_on_the_results": {"notes": ["The plasma frequency is 5.92 eV along a, 5.30 along c and 2.36 along b, with a root mean square of 4.79. On their own k-mesh, these sums have 0.28 states per eV and atom at the Fermi level.", "The resistivity times λ is 13.6 × 10⁻¹⁶ Ω m² along a, 17.1 along c and 65.7 along b, with a harmonic mean of 20.4."]}, "run_times": {"this_property": ["r²SCAN single point with band energies (8 atoms, 200 k-points, bands at 70 k-points): 48 s on 4 vCPUs (Intel Xeon).", "r²SCAN single point with band energies, 9 runs (8 atoms, 200 k-points): from 14 s (bands at 192 k-points) to 52 s (bands at 1,592 k-points) on 16 vCPUs (Intel Xeon), summing to 4.5 min.", "BoltzTraP2, band interpolation and Boltzmann transport, 4 runs (8 atoms): from 3 s (3 bands, 70 irreducible k-points) to 14 s (4 bands, 1,192 irreducible k-points) on 4 vCPUs (AMD EPYC), summing to 27 s.", "BoltzTraP2, band interpolation and Boltzmann transport (8 atoms, 4 bands, 3,184 irreducible k-points): 34 s on 32 vCPUs (AMD EPYC).", "Together these used 96 vCPU-minutes."]}}